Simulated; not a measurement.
{"formula": "SrMg2As2", "space_group": "P-3m1", "property": "dielectric response", "method": {"name": "r²SCAN perturbation theory for the field, and r²SCAN+rVV10 finite displacements for the vibrations, at 0 K", "program": "dft", "known_error": "In our tests against measurements, in r²SCAN, electronic permittivities of main-group and closed-shell compounds were typically 4% too high (65 crystals), and static ones under 20 were 4% off (85, mostly measured at room temperature)."}, "notes": ["The indices and the reflectance, at normal incidence, hold well below the gap and above the vibrations, and the polarisability is by Clausius and Mossotti's relation. A single permittivity is a mean over directions, and the single index and the reflectance follow from the mean electronic permittivity. The principal indices are listed lowest first, and the birefringence is their spread.", "Tensors have x along a and y in the plane of a and b, and a Born tensor is that of the atom at its site's listed position, with a row for each direction of the field.", "The listed frequencies are harmonic, at Γ and transverse, with each degenerate set given once. Stability away from Γ wasn't calculated.", "The remaining notes are on the crystal's structure and ground state.", "The gap in r²SCAN+rVV10 is typically 20 to 30% too narrow, by our tests."], "values": {"static_permittivity": 13.0, "electronic_permittivity": 7.44, "ionic_permittivity": 5.54, "refractive_index": 2.73, "principal_refractive_indices": [2.719, 2.719, 2.745], "birefringence": 0.026, "reflectance_below_the_gap": 0.215, "electronic_polarisability_Å3_per_formula_unit": 20.2, "static_permittivity_tensor": [[12.4, 0, 0], [0, 12.4, 0], [0, 0, 14.1]], "electronic_permittivity_tensor": [[7.39, 0, 0], [0, 7.39, 0], [0, 0, 7.53]], "born_charges_e": [{"site": "Sr", "mean": 2.41, "tensor": [[2.22, 0, 0], [0, 2.22, 0], [0, 0, 2.78]]}, {"site": "Mg", "mean": 1.71, "tensor": [[1.76, 0, 0], [0, 1.76, 0], [0, 0, 1.6]]}, {"site": "As", "mean": -2.91, "tensor": [[-2.88, 0, 0], [0, -2.88, 0], [0, 0, -2.98]]}], "infrared_active_frequencies_cm-1": [117, 147, 252, 276], "permittivity_that_each_adds": [1.44, 1.77, 1.91, 0.43], "other_optical_frequencies_cm-1": [111, 172, 253, 272], "highest_polar_longitudinal_frequency_cm-1": 304}, "structure": {"cell": {"a": 4.402, "c": 7.381}, "sites": [["Sr", "1a", 0, 0, 0], ["Mg", "2d", "1/3", "2/3", 0.3714], ["As", "2d", "1/3", "2/3", 0.7381]], "relaxed_in": "r²SCAN+rVV10", "starting_structure": "a calculated one from the Materials Project"}, "ground_state": {"method": "r²SCAN+rVV10", "program": "dft", "energy_above_hull_meV_per_atom": 0, "magnetic_order": "none"}, "notes_on_the_results": {"notes": ["Of the 5.54 that the ions add to the mean permittivity, 1.91 comes from the vibration at 252 cm⁻¹ (kinetic energy 75% Mg and 25% As), 1.77 from that at 147 cm⁻¹ (63% Sr and 37% As) and 1.44 from that at 117 cm⁻¹ (69% Sr and 22% As). The polar vibrations' mean frequency, weighted by what each adds and taken over inverse squares, is 158 cm⁻¹.", "The lowest optical vibration's kinetic energy is 85% As and 15% Mg, and the highest one's 83% Mg and 10% As.", "The structure's symmetry forbids piezoelectricity."]}, "run_times": {"this_property": ["r²SCAN+rVV10 finite-difference Γ-point phonons with their ground state (5 atoms, 144 k-points): 28 s on 16 vCPUs (AMD EPYC).", "r²SCAN DFPT permittivity and Born charges with their ground state (5 atoms, 144 k-points, 600-point k-mesh for the field's response in a reduced basis): 1.7 min on 4 vCPUs (AMD EPYC).", "Together these used 14 vCPU-minutes."]}}